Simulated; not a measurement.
{"formula": "Rb2SnSi3O9", "space_group": "P6_3/m", "property": "electronic permittivity and Born charges", "method": {"name": "HSE06 perturbation theory, with the ions held, on the structure from r²SCAN", "program": "dft", "known_error": "In our tests of HSE06 on 19 crystals without moments, the electronic permittivity was typically 2% from the measured one, and at worst 35% too low."}, "notes": ["The indices and the reflectance, at normal incidence, hold well below the gap and above the vibrations, and the polarisability is by Clausius and Mossotti's relation. A single permittivity is a mean over directions, and the single index and the reflectance follow from the mean electronic permittivity. The principal indices are listed lowest first, and the birefringence is their spread.", "Tensors have x along a and y in the plane of a and b, and a Born tensor is that of the atom at its site's listed position, with a row for each direction of the field. An element's sites are numbered in the structure's order.", "The structure's stability wasn't tested in HSE06.", "The values leave out spin–orbit coupling.", "The remaining notes are on the crystal's structure and ground state.", "The gap in r²SCAN is typically 20 to 30% too narrow, by our tests."], "structure": {"cell": {"a": 7.002, "c": 10.079}, "sites": [["Rb", "4f", "1/3", "2/3", 0.0595], ["Sn", "2b", 0, 0, 0], ["Si", "6h", 0.3834, 0.1369, 0.25], ["O", "6h", 0.4959, 0.4073, 0.25], ["O", "12i", 0.0322, 0.7769, 0.6141]], "relaxed_in": "r²SCAN", "starting_structure": "a measured one from the Crystallography Open Database"}, "values": {"electronic_permittivity": 2.61, "refractive_index": 1.62, "principal_refractive_indices": [1.613, 1.613, 1.622], "birefringence": 0.008, "reflectance_below_the_gap": 0.055, "electronic_polarisability_Å3_per_formula_unit": 17.9, "electronic_permittivity_tensor": [[2.6, 0, 0], [0, 2.6, 0], [0, 0, 2.63]], "born_charges_e": [{"site": "Rb", "mean": 1.27, "tensor": [[1.34, 0, 0], [0, 1.34, 0], [0, 0, 1.13]]}, {"site": "Sn", "mean": 4.23, "tensor": [[4.04, -0.26, 0], [0.26, 4.04, 0], [0, 0, 4.61]]}, {"site": "Si", "mean": 3.21, "tensor": [[3.24, 0.6, 0], [0.25, 3.12, 0], [0, 0, 3.27]]}, {"site": "O1", "mean": -1.81, "tensor": [[-1.51, -0.51, 0], [-0.38, -2.72, 0], [0, 0, -1.2]]}, {"site": "O2", "mean": -1.83, "tensor": [[-1.78, 0.32, -0.65], [0.34, -1.53, 0.39], [-0.56, 0.27, -2.18]]}]}, "ground_state": {"method": "r²SCAN", "program": "dft", "energy_above_hull_meV_per_atom": 0, "magnetic_order": "none"}, "run_times": {"this_property": ["HSE06 single point (30 atoms, 2×2×2 k-mesh): 18 s on 16 vCPUs (Intel Xeon).", "HSE06 DFPT permittivity and Born charges with their ground state (30 atoms, 2×2×2 k-mesh, further k-points of its own for the field's response): 72 s on 16 vCPUs (Intel Xeon).", "Together these used 24 vCPU-minutes."]}}